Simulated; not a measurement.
{"formula": "SrYO", "space_group": "C2/m", "property": "electric field gradients and quadrupole couplings", "method": {"name": "r²SCAN+rVV10", "program": "dft", "known_error": "In our tests on 74 crystals, 83 quadrupole couplings of various elements lay typically 10% from the measured ones, and within 25% four times in five, though small ones can be far off."}, "notes": ["The gradients are for atoms at rest. Vzz is the tensor's principal value of largest size. A coupling is the size of eQVzz/h, for the isotope's tabulated quadrupole moment Q (Stone, IAEA, INDC(NDS)-0833, 2021). A site's number counts its element's sites in the structure's order."], "caution": "Some of these results are doubtful; see the notes after them.", "values": {"sites": {"Sr1": {"Vzz_1e21_V_per_m2": 4.49, "asymmetry": 0.98, "isotope": "87Sr", "quadrupole_coupling_size_MHz": 33.1, "highest_NQR_line_MHz": 5.07}, "Sr2": {"Vzz_1e21_V_per_m2": -4.28, "asymmetry": 0.89, "isotope": "87Sr", "quadrupole_coupling_size_MHz": 31.5, "highest_NQR_line_MHz": 4.91}, "Y1": {"Vzz_1e21_V_per_m2": 2.79, "asymmetry": 0.19}, "Y2": {"Vzz_1e21_V_per_m2": 3.44, "asymmetry": 0.05}, "O1": {"Vzz_1e21_V_per_m2": 0.91, "asymmetry": 0.16, "Vzz_axis": "at 56° to its shortest bond (to Y)", "isotope": "17O", "quadrupole_coupling_size_MHz": 0.565, "highest_NQR_line_MHz": 0.169}, "O2": {"Vzz_1e21_V_per_m2": 0.87, "asymmetry": 0.11, "Vzz_axis": "at 56° to its shortest bond (to Y)", "isotope": "17O", "quadrupole_coupling_size_MHz": 0.541, "highest_NQR_line_MHz": 0.162}}}, "structure": {"cell": {"a": 24.987, "b": 3.972, "c": 7.841, "beta": 91.97}, "sites": [["Sr", "4i", 0.0671, 0, 0.3577], ["Sr", "4i", 0.4245, 0, 0.1381], ["Y", "4i", 0.2078, 0, 0.1193], ["Y", "4i", 0.2089, 0, 0.6216], ["O", "4i", 0.25, 0, 0.374], ["O", "4i", 0.251, 0, 0.8763]], "relaxed_in": "r²SCAN+rVV10", "starting_structure": "a calculated one from the Alexandria database"}, "ground_state": {"method": "r²SCAN+rVV10", "program": "dft", "energy_above_hull_meV_per_atom": 77, "magnetic_order": "none"}, "notes_on_the_results": {"notes": ["By Löwdin's projections, O1's p orbital along the axis of Vzz holds 1.67 electrons, and the two across it 1.66 each on average; O2's p orbital along the axis of Vzz holds 1.67 electrons, and the two across it 1.66 each on average. These counts move charge from anions to cations, so they compare only between sites with like neighbours, and to about 0.03 electron. In our tests an imbalance of under 0.2 electron followed the gradient poorly.", "At Sr1, Sr2, Y1 and Y2, a coarser mesh of k-points may change the gradient by up to a quarter, or by 0.04 × 10²¹ V/m² where it is small.", "Where the asymmetry is near 1, Vzz's sign and axis say little.", "The remaining notes are on the crystal's structure and ground state.", "No moments are counted, by the atomic spheres and the net moment, but the run that gives the ground state's energy is spin-polarised, which the real crystal may not be. Its spin density's absolute value adds up to 0.27 μB per atom. Other results here may be for a state without spin."]}, "run_times": {"this_property": ["r²SCAN+rVV10 single point with electric field gradients, 2 runs (12 atoms): 23 s (320 k-points) and 47 s (560 k-points) on 16 vCPUs (AMD EPYC).", "r²SCAN+rVV10 single point (12 atoms, 315 k-points, spin-polarised): 27 min on 16 vCPUs (AMD EPYC).", "Together these used 7.5 vCPU-hours."]}}